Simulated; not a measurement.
{"formula": "CaPdGaGe2", "space_group": "I-4m2", "property": "Bader charges", "method": {"name": "r²SCAN, with Bader's analysis of the density", "program": "our DFT code", "known_error": "In our tests on over 100 crystals, our DFT code's and VASP's mean charges of an element differed by 0.01 e in the median, and by about 0.3 e at most, in perchlorates, where our DFT code's match a calculation with all the electrons."}, "notes": ["A Bader charge is not an oxidation state: in a salt it's usually smaller, and in an alloy it also counts how the atoms share the space.", "Our own script averages the atoms' charges, and gives any maximum of the density on a bond between two like atoms of a non-metal or metalloid to those atoms.", "Electrons between the atoms, as in an electride, count as an atom's unless the density has a maximum there."], "structure": {"cell": {"a": 4.208, "c": 10.735}, "sites": [["Ca", "2a", 0, 0, 0], ["Pd", "2c", 0, 0.5, 0.25], ["Ga", "2d", 0, 0.5, 0.75], ["Ge", "4e", 0, 0, 0.385]], "relaxed_in": "r²SCAN", "starting_structure": "a calculated one from the Alexandria database"}, "values": {"mean_charges_e": {"Ca": 1.41, "Pd": -0.65, "Ga": 0.25, "Ge": -0.5}, "mean_basin_volumes_Å3": {"Ca": 14.1, "Pd": 21.2, "Ga": 16.6, "Ge": 21.5}}, "ground_state": {"method": "r²SCAN", "program": "our DFT code", "energy_above_hull_meV_per_atom": 54, "magnetic_order": "none"}, "run_times": {"this_property": ["Our DFT code, r²SCAN single point with Bader charges (5 atoms, 864 k-points): 23 s on 4 vCPUs (Intel Xeon)."]}}